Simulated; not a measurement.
{"formula": "Ba5InSe6", "space_group": "C2/m", "property": "relaxed structure and formation energy", "method": {"name": "r²SCAN+rVV10", "program": "dft"}, "notes": ["A learned potential took the relaxation's first steps, and DFT finished it. No distortion of lower symmetry was looked for, except any that an order of spins or orbitals brings, so the crystal may be unstable against one.", "The hull is built from a list of measured and predicted phases of these elements, in the same method. Most of those were relaxed by a learned potential and then loosely by DFT, which in a few left the potential's cell as it was.", "A label such as Ba1 counts that element's sites, in the structure's order.", "The formation energy is relative to bcc Ba, fcc In and trigonal Se.", "Our list of phases has no other structure of this formula, so none was compared.", "Its gap is called direct or indirect in the zone of the magnetic cell, which is twice as large as the crystal's primitive cell and folds its bands.", "r²SCAN+rVV10 can choose the wrong magnetic order, or give one to a crystal that really has none."], "caution": "Some of these results are doubtful; see the notes after them.", "structure": {"cell": {"a": 7.974, "b": 13.807, "c": 7.969, "beta": 109.51}, "sites": [["Ba", "2a", 0, 0, 0], ["Ba", "4g", 0, 0.3332, 0], ["Ba", "4h", 0, 0.1665, 0.5], ["In", "2d", 0, 0.5, 0.5], ["Se", "4i", 0.2606, 0, 0.7427], ["Se", "8j", 0.2411, 0.3397, 0.7425]], "relaxed_in": "r²SCAN+rVV10", "before_relaxation": {"source": "a calculated one from the Alexandria database", "space_group": "C2/m", "cell": {"a": 8.078, "b": 13.994, "c": 8.075, "beta": 109.43}, "sites": [["Ba", "2a", 0, 0, 0], ["Ba", "4g", 0, 0.3341, 0], ["Ba", "4h", 0, 0.167, 0.5], ["In", "2d", 0, 0.5, 0.5], ["Se", "4i", 0.259, 0, 0.7431], ["Se", "8j", 0.243, 0.3388, 0.7444]]}}, "values": {"formation_energy_eV_per_atom": -2.01, "energy_above_hull_meV_per_atom": 99, "cohesive_energy_eV_per_atom": 4.51, "band_gap_eV": 0.28, "gap_is_direct": false, "least_direct_gap_eV": 0.34, "density_g_per_cm3": 5.12, "volume_Å3_per_atom": 34.46, "magnetic_order": "antiferromagnetic", "kind_of_order_is_decided_in_this_method": true, "net_moment_μB_per_formula_unit": 0.0, "dimensions_of_bonding": 3, "is_polar": false, "nearest_neighbours_Å": {"In–Se": 3.14, "Ba–Se": 3.25}, "neighbours": {"Ba1": "6 Se (4 at 3.25 and 2 at 3.37 Å) [BaSe₆ octahedron, angles 86 to 94°]", "Ba2": "6 Se (4 at 3.25 and 2 at 3.37 Å) [BaSe₆ octahedron]", "Ba3": "6 Se at 3.27 Å [BaSe₆ octahedron, angles 86 to 92°]", "In": "6 Se at 3.14 Å [InSe₆ octahedron]", "Se1": "1 In at 3.14 Å and 5 Ba (2 at 3.25, 2 at 3.27 and 1 at 3.37 Å)", "Se2": "1 In at 3.14 Å and 5 Ba (2 at 3.25, 2 at 3.27 and 1 at 3.37 Å)"}, "lowest_mixture_of_other_formulas": [{"formula": "BaSe", "space_group": "Fm-3m", "share_of_atoms": 0.722, "formation_energy_eV_per_atom": -2.395, "structure_is_from": "the Materials Project"}, {"formula": "Ba2In2Se5", "space_group": "Pbca", "share_of_atoms": 0.25, "formation_energy_eV_per_atom": -1.519, "structure_is_from": "the Materials Project"}, {"formula": "In", "share_of_atoms": 0.028}], "energy_above_that_mixture_meV_per_atom": 99}, "notes_on_the_results": {"notes": ["Through their 6 Se, Ba1 and Ba2 each share edges with 10 Ba and 2 In, and corners with 4 Ba (Ba–Se–Ba 176°) and 2 In. Through its 6 Se, Ba3 shares edges with 9 Ba and 3 In, and corners with 6 Ba (Ba–Se–Ba 176°). Through its 6 Se, In shares edges with 12 Ba, and corners with 6 Ba.", "In r²SCAN+rVV10, a gap as narrow as this crystal's is often half the real one, or less."], "on_the_method": {"known_error": "On compounds with a large volume per atom in our tests, it missed measured formation enthalpies by 0.06 eV per atom and volumes by 1.7% on average. Its competing phases and elements may have used any of our builds. Put on one zero, their energies agreed within 0.13 meV per atom in nine of ten, but about one magnetic run in fifty ended in another state."}}, "run_times": {"relaxation_and_ground_state": ["The learned potential PET-MAD, first guess at the structure, which DFT may not use (12 atoms): 14 s on 4 vCPUs (AMD EPYC).", "r²SCAN+rVV10 single point (12 atoms, 3×3×3 k-mesh, spin-polarised): 25 s on 4 vCPUs (Intel Xeon).", "r²SCAN+rVV10 single point, 11 runs (light settings): from 11 s (12 atoms, 96 k-points, spin-polarised) to 52 s (24 atoms, 48 k-points, spin-polarised) on 16 vCPUs (Intel Xeon), summing to 5.4 min.", "r²SCAN+rVV10 relaxation, 4 runs (spin-polarised): from 44 s (12 atoms, 240 k-points, 2 steps) to 84 s (24 atoms, 135 k-points, 2 steps) on 16 vCPUs (Intel Xeon), summing to 4.1 min.", "r²SCAN+rVV10 single point with band energies, 2 runs (24 atoms, 135 k-points, spin-polarised): 2.8 min (bands at 74 k-points) and 4.8 min (bands at 61 k-points) on 16 vCPUs (Intel Xeon).", "Together these used 4.6 vCPU-hours."]}}